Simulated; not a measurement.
{"formula": "GaSb", "space_group": "F-43m", "property": "a dopant's or impurity's charge states, levels and formation energy", "of": {"defect": "Ni on Ga's site"}, "series": ["Guests on Ga's site in GaSb (F-43m)", "Ni on Ga's site in different crystals"], "results": {"r²SCAN+rVV10": {"method": {"name": "r²SCAN+rVV10 supercell at one k-point, searched from several starting structures in PBEsol, corrected for its size, and set against HSE06's band edges, with the energies of the states that are stable or nearly so from a larger supercell of 128 atoms at four k-points", "program": "VASP 6.6.1 for the supercells and the alignment of the band edges, and our DFT code for the host's permittivities, gap in HSE06 and competing phases, with our own scripts for the search, the relaxations and the size correction", "known_error": "As it's run here, against 45 measured levels of 3d metals on a site (19 in Si or Ge), this method was 0.21 eV off on average, or 17% of the gap (101% at worst), and mostly too high, where guessing mid-gap is 24% off. Any that it didn't find in the gap (8) count as at its edge. That missed our pass mark, since it often mistook the change from one guest to another. As it's run here, 30 levels of 3d metals were 0.19 eV from measured ones on average, or 22% of their mean depth, and mostly too high. Any that it didn't find in the gap (1) count as at its edge. The tests of the method as it's run here weren't blind: the calculation, and our rules for which values count, were refined after results on those cases had been seen, though nothing was fitted to them. With earlier builds and no larger supercell, a blind test passed our mark on 28 levels of Ti to Cu, nearly all in tetrahedral semiconductors, whose depths were 0.18 eV from measured ones on average (21% of the mean depth), though both in gaps of over 3.5 eV were 0.8 eV too high. Formation energies were checked only for 8 interstitial 3d metals in Si, and were 0.43 eV (16%) from measured ones on average, and mostly too low.", "formation_energies": "They are VASP's, all raised by 0.04 eV, which is our DFT code's difference from it on single points at a charge of −1, each with its own elements. That is because VASP's PAW files here are lighter."}, "values": {"host_band_gap_in_HSE06_eV": 0.88, "stable_charges": [0, -1, -2], "further_charges_may_be_stable": true, "transition_levels": [{"charges": "0/-1", "above_valence_band_eV": null, "below_conduction_band_eV": null}, {"charges": "-1/-2", "above_valence_band_eV": 0.68, "below_conduction_band_eV": 0.2}], "formation_energy_with_fermi_level_at_valence_band_top_eV": {"0": 1.73, "-1": 1.85, "-2": 2.53, "-3": 3.71}, "formation_energy_with_fermi_level_in_mid_gap_eV": 1.41, "growth_for_these_energies": {"favours_the_defect": "most", "chemical_potentials_from_elements_at_0_K_eV": {"Ni": -0.53, "Ga": -0.37}, "in_equilibrium_with": ["solid NiSb₂ from the Materials Project", "solid Ni₂Ga₃ from the Materials Project"]}, "unpaired_electrons": {"0": 1, "-1": null, "-2": 1}, "capture_of_a_carrier": {"check_of_the_relaxation_energy": {"method": "r²SCAN+rVV10 in VASP, on its own structures, corrected for each cell's size", "in_the_first_supercell_at_one_k_point_eV": 0.1, "in_128_atoms_with_four_k_points_eV": 0.06, "note": "With those four the defect's level is a partly filled band, which can hide a real Jahn–Teller distortion, so that cell's value may itself be too low."}, "charge_before": -2, "captures": "hole", "zero_phonon_line_eV": 0.68, "relaxation_energy_eV": 0.1, "mean_phonon_energy_meV": 16, "huang_rhys_factor": 6.2, "classical_barrier_to_nonradiative_capture_eV": 0.85, "emission_peak_if_radiative_eV": 0.58, "emission_width_at_300_K_eV": 0.17}}, "bader_charges": {"method": "Bader's partition of r²SCAN+rVV10's density in our DFT code, on VASP's structures and spins, in units of e. They are usually much smaller than formal charges.", "by_the_cell's_charge": {"0": {"guest": -0.08, "atom_that_it_replaces": 0.37, "nearest_neighbours": [{"element": "Sb", "count": 4, "mean_charge": -0.23, "in_the_perfect_crystal": -0.37}]}, "−1": {"guest": -0.03, "atom_that_it_replaces": 0.37, "nearest_neighbours": [{"element": "Sb", "count": 4, "mean_charge": -0.27, "in_the_perfect_crystal": -0.37}]}, "−2": {"guest": -0.17, "atom_that_it_replaces": 0.37, "nearest_neighbours": [{"element": "Sb", "count": 4, "mean_charge": -0.25, "in_the_perfect_crystal": -0.37}]}}}, "second_code": {"method": "Our DFT code repeated the stable states in r²SCAN+rVV10 as single points on VASP's structures and spins, with its own PAW files and its own energies of the elements. It then searched each for a lower electronic state, with the spin free and the atoms held. The structures, the band edges, any change in a larger supercell and any hydrogen-like estimate are taken from the first calculation, so those aren't checked.", "levels_above_valence_band": {"(−1/−2)": {"VASP_eV": 0.68, "dft_eV": 0.7, "difference_as_percent_of_the_gap": 1.7}}, "formation_energy_from_the_elements_in_mid_gap": {"VASP_eV": 1.21, "dft_eV": 1.25, "difference_as_percent": 2.9}, "search_by_charge": {"0": "It found no state more than 0.05 eV lower.", "−1": "It found no state more than 0.05 eV lower.", "−2": "It found no state more than 0.05 eV lower."}}}, "HSE06": {"method": {"name": "HSE06 supercell at one k-point, with the atoms relaxed from where r²SCAN+rVV10 left them after a search in PBEsol, and corrected for its size, with r²SCAN+rVV10's changes of energy in a larger supercell of 128 atoms at four k-points", "program": "Our DFT code, after the semilocal runs in VASP 6.6.1, with our own scripts for the search, the relaxations and the size correction", "known_error": "As it's run here, against 45 measured levels of 3d metals on a site (19 in Si or Ge), this method was 0.18 eV off on average, or 16% of the gap (101% at worst), where guessing mid-gap is 24% off. Any that it didn't find in the gap (7) count as at its edge. That missed our pass mark, since it often mistook the change from one guest to another. As it's run here, 30 levels of 3d metals were 0.18 eV from measured ones on average, or 21% of their mean depth. Any that it didn't find in the gap (5) count as at its edge. The tests of the method as it's run here weren't blind: the calculation, and our rules for which values count, were refined after results on those cases had been seen, though nothing was fitted to them."}, "values": {"host_band_gap_eV": 0.88, "stable_charges": [0, -1, -2], "transition_levels": [{"charges": "0/-1", "above_valence_band_eV": 0.07, "below_conduction_band_eV": 0.81, "doubt": "Its hole may be widely spread, which in so small a cell makes it too deep"}, {"charges": "-1/-2", "above_valence_band_eV": 0.63, "below_conduction_band_eV": 0.25}], "capture_of_a_carrier": {"check_of_the_relaxation_energy": {"method": "r²SCAN+rVV10 in VASP, on its own structures, corrected for each cell's size", "in_the_first_supercell_at_one_k_point_eV": 0.1, "in_128_atoms_with_four_k_points_eV": 0.06, "note": "With those four the defect's level is a partly filled band, which can hide a real Jahn–Teller distortion, so that cell's value may itself be too low."}, "charge_before": -2, "captures": "hole", "zero_phonon_line_eV": 0.63, "relaxation_energy_eV": 0.1, "mean_phonon_energy_meV": 17, "huang_rhys_factor": 5.8, "classical_barrier_to_nonradiative_capture_eV": 0.7, "emission_peak_if_radiative_eV": 0.53, "emission_width_at_300_K_eV": 0.17}}}, "DD-RSH-CAM": {"method": {"name": "DD-RSH-CAM supercell at one k-point, with the atoms relaxed from where r²SCAN+rVV10 left them after a search in PBEsol, and corrected for its size, with r²SCAN+rVV10's changes of energy in a larger supercell of 128 atoms at four k-points", "program": "Our DFT code, after the semilocal runs in VASP 6.6.1, with our own scripts for the search, the relaxations and the size correction", "known_error": "As it's run here, against 42 measured levels of 3d metals on a site (19 in Si or Ge), this method was 0.23 eV off on average, or 19% of the gap (89% at worst), where guessing mid-gap is 24% off. Any that it didn't find in the gap (7) count as at its edge. That missed our pass mark, since it often mistook the change from one guest to another. It gave no value for 3 more. As it's run here, 27 levels of 3d metals were 0.44 eV from measured ones on average, or 51% of their mean depth. We count that as a miss. Any that it didn't find in the gap (7) count as at its edge. It gave no value for 3 more, which may be the harder ones. The tests of the method as it's run here weren't blind: the calculation, and our rules for which values count, were refined after results on those cases had been seen, though nothing was fitted to them."}, "values": {"host_band_gap_eV": 1.01, "stable_charges": [0, -1], "further_charges_may_be_stable": true, "transition_levels": [{"charges": "0/-1", "above_valence_band_eV": null, "below_conduction_band_eV": null}]}}}, "agreement": "The functionals r²SCAN+rVV10, HSE06 and DD-RSH-CAM agree that this defect can turn negative (an acceptor level), but not on its charges: in r²SCAN+rVV10 and HSE06 it is stable at a charge of 0, −1 and −2; in DD-RSH-CAM at 0 and −1. A level counts here however deep it is, and needn't dope the crystal. Further charges may be stable in r²SCAN+rVV10 and DD-RSH-CAM. The one level that can be compared is (−1/−2): r²SCAN+rVV10 and HSE06 put it 77% and 72% of the way up their gaps, and differ by 5% of the gap. Levels that aren't settled in r²SCAN+rVV10 and DD-RSH-CAM are left out of this comparison, and may differ more. These results aren't independent: the hybrids start from r²SCAN+rVV10's structures and spins, or from each other's, and try no other charge, and r²SCAN+rVV10 takes HSE06's band edges.", "formation_energy_from_the_elements_in_mid_gap": {"about": "The guest comes from its element at 0 K, and any atom that it replaces returns to its own, so no compound limits their chemical potentials. The Fermi level is in the middle of HSE06's gap, and each method has its own lowest charge there. The elements have r²SCAN's structures and magnetic orders in each method, but for weak moments and moves worth under 0.05 eV, and any change that r²SCAN found in a larger supercell is added in each. Unless it's noted otherwise, the r²SCAN and rev-vdW-DF2 values are VASP's, shifted by our DFT code's difference from it on single points in r²SCAN. The HSE06 value comes from the same code and supercells as its levels, with no dispersion forces. The rev-vdW-DF2 value comes from single points in VASP on r²SCAN's structures and spins, at each charge within 0.5 eV of the lowest in r²SCAN. HSE06's and rev-vdW-DF2's formation energies haven't been checked against measurements. HSE06's value rests on elemental Ni, and a hybrid is poorly suited to a magnetic metal.", "r²SCAN+rVV10": {"program": "VASP, shifted towards our DFT code", "charge": -1, "energy_eV": 1.25}, "HSE06": {"program": "our DFT code", "charge": -1, "energy_eV": 0.89, "by_charge_with_fermi_level_at_valence_band_top_eV": {"0": 1.27, "−1": 1.33, "−2": 1.97}}, "rev-vdW-DF2": {"program": "VASP, shifted towards our DFT code", "charge": -1, "energy_eV": 1.01}, "agreement": {"on_the_sign": "they agree", "spread_eV": 0.36, "spread_as_percent_of_the_mean_size": 34}}, "explaining_quantities": {"about": "These are for the first supercell, and the charges that came out stable, except those whose energy is only an estimate. Each functional relaxes from the last one's structure, and stops once it's predicted to gain under 8 meV more (16 in r²SCAN, after its first step), so distances may be a few hundredths of an Å off its own minimum, or still the last one's. One k-point can split bonds that should be equal, by as much as 6% for a soft centre in a narrow gap, and so a splitting of that size doesn't show a real distortion. A guest's move off its site may be false too. Orbitals are Kohn–Sham ones at the supercell's one k-point, which misses the band edges, and count from that functional's own valence-band top with no correction for the cell's charge, so they aren't transition levels. The nearest atoms needn't all be bonded.", "host_band_edges_on_r²SCAN+rVV10's_structure_with_the_mean_potentials_aligned": {"r²SCAN+rVV10": {"valence_band_top_eV": 0.0, "conduction_band_bottom_eV": 0.5}, "HSE06": {"valence_band_top_eV": -0.2, "conduction_band_bottom_eV": 0.67}}, "host_static_permittivity_in_r²SCAN_principal_values": [16.3, 16.3, 16.3], "r²SCAN+rVV10": {"moments_and_shares": "within VASP's atomic spheres", "nearest_atoms_of_the_replaced_atom_Å": {"Sb": [2.64, 2.64, 2.64, 2.64]}, "by_charge": {"0": {"nearest_atoms_Å": {"Sb": [2.45, 2.45, 2.49, 2.49]}, "guest_off_its_site_Å": 0.05, "largest_move_of_a_host_atom_Å": 0.19, "the_cell's_moment_μB": 1, "moment_on_the_guest_μB": 0.66, "highest_filled_orbital": {"eV": -0.34, "percent_on_the_guest": 22}, "lowest_empty_orbital": {"eV": 0.2, "percent_on_the_guest": 57}}, "-1": {"is_settled": false, "nearest_atoms_Å": {"Sb": [2.46, 2.46, 2.49, 2.49]}, "guest_off_its_site_Å": 0.05, "largest_move_of_a_host_atom_Å": 0.18, "the_cell's_moment_μB": 2, "moment_on_the_guest_μB": 0.89, "highest_filled_orbital": {"eV": 0.09, "percent_on_the_guest": 12}, "lowest_empty_orbital": {"eV": 0.28, "percent_on_the_guest": 61}}, "-2": {"nearest_atoms_Å": {"Sb": [2.43, 2.43, 2.45, 2.45]}, "guest_off_its_site_Å": 0.01, "largest_move_of_a_host_atom_Å": 0.22, "the_cell's_moment_μB": 1, "moment_on_the_guest_μB": 0.5, "highest_filled_orbital": {"eV": 0.2, "percent_on_the_guest": 20}, "lowest_empty_orbital": {"eV": 0.73, "percent_on_the_guest": 55}}}}, "HSE06": {"moments_and_shares": "Hirshfeld's and Voronoi's, in our DFT code", "nearest_atoms_of_the_replaced_atom_Å": {"Sb": [2.64, 2.64, 2.64, 2.64]}, "by_charge": {"0": {"nearest_atoms_Å": {"Sb": [2.52, 2.52, 2.56, 2.56]}, "guest_off_its_site_Å": 0.07, "largest_move_of_a_host_atom_Å": 0.13, "the_cell's_moment_μB": 1, "moment_on_the_guest_μB": 1.2, "highest_filled_orbital": {"eV": -0.36, "percent_on_the_guest": 10}, "lowest_empty_orbital": {"eV": 0.2, "percent_on_the_guest": 5}}, "-1": {"nearest_atoms_Å": {"Sb": [2.54, 2.54, 2.56, 2.56]}, "guest_off_its_site_Å": 0.08, "largest_move_of_a_host_atom_Å": 0.13, "the_cell's_moment_μB": 2, "moment_on_the_guest_μB": 1.31, "highest_filled_orbital": {"eV": -0.06, "percent_on_the_guest": 4}, "lowest_empty_orbital": {"eV": 0.96, "percent_on_the_guest": 46}}, "-2": {"nearest_atoms_Å": {"Sb": [2.48, 2.48, 2.5, 2.5]}, "guest_off_its_site_Å": 0.03, "largest_move_of_a_host_atom_Å": 0.16, "the_cell's_moment_μB": 1, "moment_on_the_guest_μB": 0.87, "highest_filled_orbital": {"eV": 0.04, "percent_on_the_guest": 6}, "lowest_empty_orbital": {"eV": 1.66, "percent_on_the_guest": 0}}}}, "DD-RSH-CAM": {"moments_and_shares": "Hirshfeld's and Voronoi's, in our DFT code", "nearest_atoms_of_the_replaced_atom_Å": {"Sb": [2.64, 2.64, 2.64, 2.64]}, "by_charge": {"-1": {"is_settled": false, "nearest_atoms_Å": {"Sb": [2.61, 2.61, 2.62, 2.62]}, "guest_off_its_site_Å": 0.08, "largest_move_of_a_host_atom_Å": 0.07, "the_cell's_moment_μB": 2, "moment_on_the_guest_μB": 1.85, "highest_filled_orbital": {"eV": -0.08, "percent_on_the_guest": 2}, "lowest_empty_orbital": {"eV": 1.64, "percent_on_the_guest": 1}}}}}, "structure": {"host": {"relaxed_in": "r²SCAN+rVV10", "relaxed_by": "our DFT code", "cell": {"a": 6.105}, "sites": [["Ga", "4a", 0, 0, 0], ["Sb", "4c", 0.25, 0.25, 0.25]], "starting_structure": "a calculated one from the Materials Project"}, "defect_in_r²SCAN+rVV10": {"supercell_vectors_Å": [[9.157, 0.0, -9.157], [0.0, 9.157, -9.157], [9.157, 9.157, 0.0]], "the_16_nearest_atoms_from_the_guest_by_charge_Å": {"0": [["Sb", 1.45, 1.33, 1.45], ["Sb", -1.46, 1.32, -1.46], ["Sb", 1.4, -1.48, -1.43], ["Sb", -1.43, -1.48, 1.41], ["Ga", 3.02, 2.98, 0.04], ["Ga", 0.04, 2.98, 3.03], ["Ga", -3.03, 2.98, -0.04], ["Ga", -0.04, 2.98, -3.03], ["Ga", 3.02, -0.03, -3.03], ["Ga", -3.03, -0.03, 3.02], ["Ga", 3.02, -3.05, -0.03], ["Ga", -0.03, -3.05, 3.02], ["Ga", -3.04, -3.05, 0.02], ["Ga", 0.03, -3.05, -3.04], ["Ga", 3.05, -0.01, 3.05], ["Ga", -3.06, 0.0, -3.06]], "-1, not settled": [["Sb", 1.45, 1.35, 1.46], ["Sb", -1.47, 1.33, -1.47], ["Sb", 1.42, -1.46, -1.44], ["Sb", -1.44, -1.46, 1.42], ["Ga", 3.03, 2.96, 0.04], ["Ga", -0.04, 2.95, -3.03], ["Ga", -3.03, 2.95, -0.04], ["Ga", 0.04, 2.96, 3.03], ["Ga", 3.02, -0.06, -3.03], ["Ga", -3.04, -0.06, 3.02], ["Ga", 3.02, -3.05, -0.04], ["Ga", -0.05, -3.05, 3.02], ["Ga", 3.04, -0.02, 3.04], ["Ga", -3.04, -3.06, 0.04], ["Ga", 0.04, -3.06, -3.04], ["Ga", -3.06, -0.02, -3.06]], "-2": [["Sb", 1.4, 1.4, 1.41], ["Sb", -1.4, 1.41, -1.41], ["Sb", -1.39, -1.44, 1.41], ["Sb", 1.41, -1.44, -1.39], ["Ga", -2.99, -0.04, 3.01], ["Ga", 3.01, -0.04, -2.99], ["Ga", -3.0, 0.07, -3.0], ["Ga", -3.0, 3.02, -0.05], ["Ga", 3.01, 3.01, 0.07], ["Ga", 3.01, 0.07, 3.01], ["Ga", -0.05, 3.02, -3.01], ["Ga", 0.07, 3.01, 3.02], ["Ga", -3.0, -3.03, 0.07], ["Ga", 0.07, -3.03, -3.01], ["Ga", 3.03, -3.03, -0.05], ["Ga", -0.05, -3.03, 3.03]]}}}, "notes": {"on all the methods": ["Charges from +1 to −3 were calculated, in a supercell of 54 atoms whose images lie 12.9 Å apart. There, at one mean-value k-point, away from Γ, VASP relaxed 43 defect structures with PBEsol, and then, with r²SCAN+rVV10, the best at each charge that the defect held. A relaxation stops, often at its first step in the second functional, once it is predicted to gain under 4 meV more in the first or 8 meV in the second (16 after its first step), and that gain is counted. One that runs out of steps may have up to 50 meV left. The size correction (after Kumagai and Oba) uses a static permittivity of 16.3. Across a direct gap of only 0.53 eV that permittivity may be too large, and so the correction too small. Of the structures in PBEsol, 20 began from random distortions, at charges of +1, 0, −1, −2 and −3. Where PBEsol left other forms near the best there, the lowest few were relaxed in r²SCAN+rVV10 too. That stage found no clearly lower state that is counted. That gave a lower state, in the first supercell by 0.40 eV at −1 (from 0 to 2 μB).", "Only the nearest neighbours are listed, so longer bonds may be left out.", "Every value leaves out spin–orbit coupling, which in r²SCAN+rVV10 narrows the host's gap by 0.22 eV (42%).", "The host was relaxed with its symmetry kept. On a coarser k-mesh that both codes took, VASP's gap with the supercell's PAW files differs from our DFT code's in HSE06 by +0.007 eV (+0.8%), and in DD-RSH-CAM by +0.060 eV (+5.9%). The conduction-band bottom is set by our DFT code's gap, so depths below it from VASP's cells would change by as much against VASP's own.", "DD-RSH-CAM's share of exact exchange comes from the electronic permittivity in r²SCAN, and wasn't made self-consistent. Fitted to the screening in the random-phase approximation on r²SCAN's bands, its inverse range is 1.16 Å⁻¹.", "The search can still miss a lower structure. In 91 settled defects of a random sample, twelve further random starting structures at each charge that they held lowered the least energy at some Fermi level by over 0.1 eV in 11, in r²SCAN's first supercell. The median of those falls was 0.4 eV (17% of the gap), and the largest 1.9 eV. Counting unstable charges too, 27 of 424 states fell by over 0.1 eV. This record's values include no such further random structures.", "To scale any error here, 0.1 eV is 11% of this crystal's gap in HSE06. The tests and other runs of ours that the methods' notes cite mostly used earlier builds of the programs."], "on r²SCAN+rVV10": ["Aligned by the mean electrostatic potential, HSE06's valence-band top lies 0.20 eV below r²SCAN+rVV10's, and its conduction-band bottom 0.18 eV above r²SCAN+rVV10's, whose gap is 0.50 eV with the supercell's settings. Unless it is said below, a deep level stays put while those edges move, so its depth changes by that edge's shift.", "With r²SCAN+rVV10, VASP also relaxed the states that are stable or nearly so in a larger supercell, of 128 atoms whose images lie 17.3 Å apart, and corrected them likewise. That changed their energies by +0.22 eV at 0, +0.15 eV at −1 and +0.16 eV at −2. In that cell they and the perfect crystal were last relaxed with four k-points in place of one, which by itself changed their energies by up to 0.10 eV, except that a state with a trapped or a widely spread carrier kept one, and takes that change from a state without it. The results include those changes, while the structures and the relaxation that follows a capture are the first cell's. Any other charge takes the change of the nearest one that was repeated. Counting from the valence-band top, the first cell alone gave (0/−1) at 0.19 eV; (−1/−2) at 0.67 eV. Not all of that is settled. A still larger cell might move the formation energy by up to as much again, either way.", "At a charge of 0 the hole has a wide orbital made of the band's own states, so that hole's energy is counted from the valence-band top, and moves with it from r²SCAN to HSE06. It isn't clear whether one of its orbitals shifts with a band edge from r²SCAN to HSE06, which leaves its donor level and its acceptor level unsettled.", "At a charge of −1, with two unpaired electrons and 60% of the atoms' spin on one Ni, it has 4 Sb at 2.46 to 2.49 Å, where Ga had 4 Sb at 2.64 Å. At a charge of −2, with one unpaired electron and 63% of the atoms' spin on one Ni, it has 4 Sb at 2.44 Å, where Ga had 4 Sb at 2.64 Å. At a charge of 0, with one unpaired electron and 68% of the atoms' spin on one Ni, it has 4 Sb at 2.45 to 2.49 Å, where Ga had 4 Sb at 2.64 Å.", "At a charge of −2 the defect can capture a hole from the valence-band top, which frees 0.68 eV. The atoms then move, by 2.5 amu^½ Å in mass-weighted distance, and give 0.10 eV to phonons, so the emission peaks at 0.58 eV. By the forces that set off that motion, the phonons' mean energy is 16 meV, and so the Huang–Rhys factor is 6.2. That makes the band 0.09 eV wide at half its height in the cold, and 0.17 eV at 300 K. The two states' parabolas cross 0.85 eV up, which is the classical barrier to capture without light. Any error in HSE06's gap passes into these energies. Stiff modes rule the phonons' mean energy, so the Huang–Rhys factor is a lower bound. This isn't the light of a transition within Ni's own d or f shells, which wasn't calculated. In our tests of an earlier version of this method in GaN, emission peaks were 0.15 to 0.9 eV too low, or 4 to 26% of its gap.", "Where Ni has a partly filled d or f shell, its levels are less sure, since r²SCAN misplaces such a shell. The spin isn't settled, since in the first supercell, with no unpaired electrons the charge of −1 lies only about as high as with two, or lower, if a doubtful orbital doesn't move with its band edge. That near the conduction-band bottom, and at so high a charge, (−1/−2) may not lie in the gap at all, given the error of the correction for the cell's size.", "These numbers aren't settled, and are only for information. Counted from the valence-band top, the runs put the level (0/−1) at 0.12 eV.", "With the Fermi level at the valence-band top, the formation energy is 2.06 eV at a charge of +1. By these runs that charge is never stable, and in a larger cell the defect may not keep it.", "The chemical potentials rest on energies at 0 K in r²SCAN+rVV10, by our DFT code, of the elements, the host and any competing phases, each relaxed within its symmetry and searched for lower magnetic states in small cells. Those phases were picked from lists of known and predicted crystals by earlier calculations and learned potentials' estimates, so one may have been missed. Unmeasured cells that seem to be only the host with a little of the guest weren't counted."], "on HSE06": ["Our DFT code then relaxed the perfect cell and six of the defect's structures in HSE06, on the same lattice but without dispersion forces. The perfect cell's atoms hardly moved. The valence-band top is the perfect cell's highest level, moved by HSE06's step from its k-point to the true top, and the gap of 0.9 eV is HSE06's by our DFT code.", "A carrier is widely spread in the hybrid. In so small a cell such a hole's exchange with itself and the size correction tend to make its level too deep, and it may really be shallow.", "At each structure's end our DFT code searched for a lower electronic state, with the net spin free. The atoms were held in that search, so it can miss a state that is lower only once they have moved. At a charge of +1 the state that counts is that search's, with opposed moments and no net spin, and lies 0.12 eV below the state with no net spin from which the search began, which is part of its gain on relaxing.", "With r²SCAN+rVV10, VASP also relaxed the states that are stable or nearly so in a larger supercell, of 128 atoms whose images lie 17.3 Å apart, and corrected them likewise. That changed their energies by +0.22 eV at 0, +0.15 eV at −1 and +0.16 eV at −2. In that cell they and the perfect crystal were last relaxed with four k-points in place of one, which by itself changed their energies by up to 0.10 eV, except that a state with a trapped or a widely spread carrier kept one, and takes that change from a state without it. HSE06 wasn't run in that cell, and its energies at those charges are given the same changes. Any other charge takes the change of the nearest one that was repeated.", "As the Fermi level rises through the gap, the defect's charge goes from 0 to −1, then −2. (0/−1) lies 0.07 eV above the valence-band top and 0.81 eV below the conduction-band bottom. (−1/−2) lies 0.63 eV above the valence-band top and 0.25 eV below the conduction-band bottom. No positive state was found to be stable in the gap (though the crossing (+1/0) lies only 0.44 eV inside the valence band).", "Counting from the valence-band top, the study from r²SCAN+rVV10's energies, in the same gap, has (0/−1) at 0.12 eV; (−1/−2) at 0.68 eV. Not all of that study's levels are settled.", "At a charge of −1, with two unpaired electrons and 66% of the atoms' spin on one Ni, it has 4 Sb at 2.55 Å, where Ga had 4 Sb at 2.64 Å. At a charge of 0, with one unpaired electron and 70% of the atoms' spin on one Ni, it has 4 Sb at 2.52 to 2.56 Å, where Ga had 4 Sb at 2.64 Å. At a charge of −2, with one unpaired electron and 85% of the atoms' spin on one Ni, it has 4 Sb at 2.49 Å, where Ga had 4 Sb at 2.64 Å.", "The defect's own relaxation in HSE06 gained 0.14 eV at +1, 0.09 eV at 0, 0.08 eV at −1, 0.08 eV at −2 and 0.01 eV at −3. At a charge of 0 a carrier has a wide orbital, which in so small a cell gains up to 0.09 eV too much by exchange with itself, so it may be bound that much less.", "At a charge of −2 the defect can capture a hole from the valence-band top, which frees 0.63 eV. The atoms then move, by 2.2 amu^½ Å in mass-weighted distance, and give 0.10 eV to phonons, so the emission peaks at 0.53 eV. By the forces that set off that motion, the phonons' mean energy is 17 meV, and so the Huang–Rhys factor is 5.8. That makes the band 0.10 eV wide at half its height in the cold, and 0.17 eV at 300 K. The two states' parabolas cross 0.70 eV up, which is the classical barrier to capture without light. Any error in HSE06's gap passes into these energies. Stiff modes rule the phonons' mean energy, so the Huang–Rhys factor is a lower bound. This isn't the light of a transition within Ni's own d or f shells, which wasn't calculated. This hybrid's light, as it's calculated here, wasn't checked against measurement.", "Where Ni has a partly filled d or f shell, its levels are less sure, since its starting structures and spins come from semilocal functionals, and a hybrid too can misplace such a shell. That near the conduction-band bottom, and at so high a charge, (−1/−2) may not lie in the gap at all, given the error of the correction for the cell's size."], "on DD-RSH-CAM": ["Our DFT code then relaxed the perfect cell and six of the defect's structures in DD-RSH-CAM, on the same lattice but without dispersion forces. The perfect cell's atoms hardly moved. The valence-band top is the perfect cell's highest level, moved by DD-RSH-CAM's step from its k-point to the true top, and the gap of 1.0 eV is DD-RSH-CAM's by our DFT code. DD-RSH-CAM's share of exact exchange falls from 100% at short range to 7% at long range, which is the inverse of the crystal's electronic permittivity, and is half way between at 0.4 Å.", "At each structure's end our DFT code searched for a lower electronic state, with the net spin free. The atoms were held in that search, so it can miss a state that is lower only once they have moved. At a charge of −3 that search didn't finish.", "With r²SCAN+rVV10, VASP also relaxed the states that are stable or nearly so in a larger supercell, of 128 atoms whose images lie 17.3 Å apart, and corrected them likewise. That changed their energies by +0.22 eV at 0, +0.15 eV at −1 and +0.16 eV at −2. In that cell they and the perfect crystal were last relaxed with four k-points in place of one, which by itself changed their energies by up to 0.10 eV, except that a state with a trapped or a widely spread carrier kept one, and takes that change from a state without it. DD-RSH-CAM wasn't run in that cell, and its energies at those charges are given the same changes. Any other charge takes the change of the nearest one that was repeated.", "As the Fermi level rises through the gap, the defect's charge goes from 0 to −1. (0/−1) isn't settled: at a charge of 0, a further hole may well be held like the one before it, but this method can't show by how much. It isn't known whether the defect can turn positive.", "Counting from the valence-band top, the study from r²SCAN+rVV10's energies, in HSE06's gap of 0.9 eV, has (0/−1) at 0.12 eV; (−1/−2) at 0.68 eV. That puts (0/−1) 0.76 eV and (−1/−2) 0.20 eV below HSE06's conduction-band bottom. Not all of that study's levels are settled.", "At a charge of −1, with two unpaired electrons and 93% of the atoms' spin on one Ni, it has 4 Sb at 2.62 Å, where Ga had 4 Sb at 2.64 Å.", "In DD-RSH-CAM some of the charge is in a band at a charge of +1 and 0, so those are left out.", "The defect's own relaxation in DD-RSH-CAM gained 0.40 eV at −1, 0.18 eV at −2 and 0.00 eV at −3.", "Where Ni has a partly filled d or f shell, its levels are less sure, since its starting structures and spins come from semilocal functionals, and a hybrid too can misplace such a shell.", "These further numbers aren't settled. A state at a charge of 0 isn't counted, since some of the charge is in a band. If it is counted, then by DD-RSH-CAM's own states, at +1, 0, −1, −2 and −3, (0/−1) lies 0.06 eV above the valence-band top. The energy of so spread a hole depends on the cell. At its one k-point, the perfect crystal's highest filled level lies 0.17 eV below the valence-band top, and the hole gains up to 0.11 eV by exchange with itself."]}, "run_times": ["HSE06 single point, with a search for lower states, in our DFT code, 2 runs (54 atoms): 275 to 1,126 s each on 8 vCPUs (AMD EPYC).", "HSE06 relaxation, with a search for lower states, in our DFT code, 8 runs (54 atoms): 132 to 5,153 s each on 8 vCPUs (AMD EPYC, Intel Xeon).", "HSE06 band edges of the host in our DFT code (2 atoms): 5 s on 16 vCPUs (AMD EPYC).", "DD-RSH-CAM single point, with a search for lower states, in our DFT code (54 atoms): 374 s on 8 vCPUs (AMD EPYC).", "DD-RSH-CAM relaxation, with a search for lower states, in our DFT code, 7 runs (54 atoms): 316 to 11,680 s each on 8 vCPUs (AMD EPYC, Intel Xeon).", "DD-RSH-CAM band edges of the host in our DFT code (2 atoms): 7 s on 16 vCPUs (AMD EPYC).", "HSE06 single point of a reference in our DFT code, 2 runs (1 to 4 atoms): 24 to 94 s each on 8 vCPUs (AMD EPYC).", "r²SCAN+rVV10 single point, with a search for lower states, in our DFT code, 4 runs (54 atoms): 52 to 184 s each on 8 vCPUs (AMD EPYC).", "r²SCAN+rVV10 single point of a reference in our DFT code, 2 runs (1 to 4 atoms): 5 to 15 s each on 8 vCPUs (AMD EPYC, Intel Xeon)."]}